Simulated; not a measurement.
{"formula": "TaRuIrZn", "space_group": "F-43m", "property": "plasma frequency and Fermi velocity", "method": {"name": "r²SCAN", "program": "The DFT code and BoltzTraP2 26.3.1", "known_error": "In our tests on 28 metals, its plasma frequencies missed the measured ones by 13% in the median and were mostly too high, most of all in the magnets Fe and FeSn, at 1.7 and 2.6 times the measured."}, "notes": ["BoltzTraP2 interpolated the bands from 752 irreducible k-points. The sums over the Fermi surface are at 300 K, without spin–orbit coupling. The plasma frequency is Drude's, unscreened. All electrons are taken to have one mean free path λ, which isn't calculated. Correlations that make electrons heavier are left out."], "caution": "Some of these results are doubtful; see the notes after them.", "structure": {"cell": {"a": 6.162}, "sites": [["Ta", "4a", 0, 0, 0], ["Ru", "4c", 0.25, 0.25, 0.25], ["Ir", "4d", 0.75, 0.75, 0.75], ["Zn", "4b", 0.5, 0.5, 0.5]], "relaxed_in": "r²SCAN", "starting_structure": "a calculated one from the Open Quantum Materials Database"}, "values": {"plasma_frequency_eV": 1.23, "rms_fermi_velocity_1e5_m_per_s": 3.55, "resistivity_times_mean_free_path_1e-16_ohm_m2": 132}, "ground_state": {"method": "r²SCAN", "program": "dft", "energy_above_hull_meV_per_atom": 0, "magnetic_order": "none"}, "notes_on_the_results": {"notes": ["On their own k-mesh, these sums have 0.068 states per eV and atom at the Fermi level.", "In this method it has few carriers, whose number rests on a slight overlap of the bands, so these figures are only rough."]}, "run_times": {"this_property": ["r²SCAN single point with band energies, 7 runs (4 atoms, 9×9×9 k-mesh): from 8 s (bands at 56 k-points) to 23 s (bands at 752 k-points) on 4 vCPUs (AMD EPYC), summing to 97 s.", "BoltzTraP2, band interpolation and Boltzmann transport, 4 runs (4 atoms, 5 bands): from 6 s (56 irreducible k-points) to 12 s (752 irreducible k-points) on 4 vCPUs (AMD EPYC), summing to 32 s.", "Together these used 8.6 vCPU-minutes."]}}